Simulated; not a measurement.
{"property": "energy of a planar fault", "host": "C", "host_structure": "diamond-cubic", "fault": "coherent twin boundary on (1 1 1)", "condition": "2×10²⁰ free holes per cm³", "series": ["The coherent twin boundary on (1 1 1) in diamond-cubic C, by free carriers"], "definition": "The energy is the excess over the perfect crystal, for each unit of the fault's area. The carriers have a uniform background of opposite charge in place of dopants, in the neutral crystal's lattice. The smearing weakens their binding, and a deep level can draw only on the carriers of this short cell.", "method": "r²SCAN, with plane waves and PAW, in a periodic cell of 68 atoms with no vacuum, and two boundaries in its 70 Å. The stacking defines the structure, so none was searched for. The atoms and the cell relaxed along the normal, keeping the threefold symmetry. The plane waves faded out smoothly about a cutoff of 390 eV, with Gaussian smearing of 0.1 eV, and energies are taken to zero width. It was relaxed on 20×20×1 k-points, and its energy is on 40×40×2. The DFT code's search for lower electronic states ran on each final structure, and included magnetic ones. HSE06, PBEsol and LDA repeated it as single points on r²SCAN's structures, at 390, 390 and 390 eV. The structures were scaled by 0.998 for PBEsol and 0.992 for LDA, which brings the pure host to that functional's own volume. HSE06 took the coarser mesh, and its energies add r²SCAN's change from that to the finer one. There is no spin–orbit coupling, and no vibration or temperature. Neighbours are listed out to 1.88 Å, or to 1.22 times the nearest one's distance if that is more.", "known_errors": "Against measured intrinsic, I2 and single Shockley faults in 20 semiconductors, the median error was 10% (6 mJ/m²) in r²SCAN, 11% in HSE06, 18% in PBEsol and 29% in LDA. r²SCAN missed by a factor of 1.7 to 4.6 in ZnO, where it was low, and in GaN, InN, BeO, ZnS and ZnSe, where it was high. Other stackings' energies weren't checked. Cells half as long again moved 14 faults' energies by 1.2 mJ/m² (0.5%) on average, and at most by 9 (2.5%). The effect of strain or of carriers hasn't been checked against measurements.", "fault_energy_mJ_per_m2": {"r2SCAN": 122, "HSE06": 133, "PBEsol": 97.5, "LDA": 107}, "agreement": "The methods agree on the sign. They span 35.5, or 31% of their mean size.", "at_the_fault_r2SCAN": {"energy_for_each_cell_of_the_plane_meV": 41.6, "area_of_that_cell_ang2": 5.49, "on_the_coarser_mesh_mJ_per_m2": 122, "expansion_along_the_normal_ang": 0.028, "layers_by_cubic_or_hexagonal_stacking": "cccccccchcccccccccccccccchcccccccc", "nearest_inequivalent_atoms": [{"element": "C", "height_ang": -5.41, "stacking": "cubic", "neighbours_ang": "4 C at 1.542", "bader_charge_e": 0.0}, {"element": "C", "height_ang": -4.9, "stacking": "cubic", "neighbours_ang": "4 C at 1.542", "bader_charge_e": 0.0}, {"element": "C", "height_ang": -3.35, "stacking": "cubic", "neighbours_ang": "4 C at 1.542", "bader_charge_e": 0.0}, {"element": "C", "height_ang": -2.84, "stacking": "cubic", "neighbours_ang": "4 C at 1.541", "bader_charge_e": 0.0}, {"element": "C", "height_ang": -1.3, "stacking": "cubic", "neighbours_ang": "4 C at 1.542", "bader_charge_e": 0.01}, {"element": "C", "height_ang": -0.78, "stacking": "hexagonal", "neighbours_ang": "3 C at 1.543, 1 C at 1.565", "bader_charge_e": -0.01}]}, "perfect_crystal_r2SCAN": {"space_group": "Fd-3m (227)", "unstrained_cell_to_which_the_indices_refer": {"a_ang": 3.56, "b_ang": 3.56, "c_ang": 3.56, "alpha": 90.0, "beta": 90.0, "gamma": 90.0}, "bulk_modulus_at_fixed_shape_and_sites_GPa": 452, "unstrained_gap_eV": 4.36, "atoms": [{"element": "C", "neighbours_ang": "4 C at 1.541", "bader_charge_e": 0.0}]}, "structure_r2SCAN": {"space_group": "P6_3/mmc (194)", "cell_ang": [[2.517, 0.0, 0.0], [1.259, 2.18, 0.0], [0.0, 0.0, 69.935]], "atoms_ang": ["C 0.000 0.000 -0.028", "C 0.000 0.000 1.513", "C 2.517 1.453 2.027", "C 2.517 1.453 3.568", "C 1.259 0.727 4.082", "C 1.259 0.727 5.623", "C 0.000 0.000 6.137", "C 0.000 0.000 7.679", "C 2.517 1.453 8.193", "C 2.517 1.453 9.734", "C 1.259 0.727 10.248", "C 1.259 0.727 11.789", "C 0.000 0.000 12.303", "C 0.000 0.000 13.844", "C 2.517 1.453 14.359", "C 2.517 1.453 15.898", "C 1.259 0.727 16.416", "C 1.259 0.727 17.981", "C 2.517 1.453 18.499", "C 2.517 1.453 20.039", "C 0.000 0.000 20.553", "C 0.000 0.000 22.094", "C 1.259 0.727 22.608", "C 1.259 0.727 24.149", "C 2.517 1.453 24.663", "C 2.517 1.453 26.204", "C 0.000 0.000 26.718", "C 0.000 0.000 28.260", "C 1.259 0.727 28.774", "C 1.259 0.727 30.315", "C 2.517 1.453 30.829", "C 2.517 1.453 32.370", "C 0.000 0.000 32.884", "C 0.000 0.000 34.425", "C 1.259 0.727 34.939", "C 1.259 0.727 36.481", "C 2.517 1.453 36.995", "C 2.517 1.453 38.536", "C 0.000 0.000 39.050", "C 0.000 0.000 40.591", "C 1.259 0.727 41.105", "C 1.259 0.727 42.646", "C 2.517 1.453 43.160", "C 2.517 1.453 44.702", "C 0.000 0.000 45.216", "C 0.000 0.000 46.757", "C 1.259 0.727 47.271", "C 1.259 0.727 48.812", "C 2.517 1.453 49.326", "C 2.517 1.453 50.866", "C 0.000 0.000 51.384", "C 0.000 0.000 52.949", "C 2.517 1.453 53.467", "C 2.517 1.453 55.006", "C 1.259 0.727 55.521", "C 1.259 0.727 57.062", "C 0.000 0.000 57.576", "C 0.000 0.000 59.117", "C 2.517 1.453 59.631", "C 2.517 1.453 61.172", "C 1.259 0.727 61.686", "C 1.259 0.727 63.227", "C 0.000 0.000 63.741", "C 0.000 0.000 65.283", "C 2.517 1.453 65.797", "C 2.517 1.453 67.338", "C 1.259 0.727 67.852", "C 1.259 0.727 69.393"]}, "notes_on_the_results": {"doubts": ["In HSE06 the DFT code warned of excitonic_instability. That is a numerical caution on a cell with little or no gap, and not a finding."]}, "run_times": ["r²SCAN relaxation of the perfect crystal, in the DFT code (2 atoms): 6 s on 8 vCPUs (AMD EPYC).", "r²SCAN relaxation of a fault, with single points of it and of the perfect crystal, in the DFT code (68 atoms): 813 s on 16 vCPUs (Intel Xeon Platinum 8488C).", "HSE06 single points on r²SCAN's structures, in the DFT code (68 atoms): 1,323 s on 32 vCPUs (AMD EPYC 9755).", "PBEsol search for the perfect crystal's volume, in the DFT code (2 atoms): 3 s on 8 vCPUs (AMD EPYC).", "PBEsol single points on r²SCAN's structures, in the DFT code (68 atoms): 385 s on 16 vCPUs (Intel Xeon 6975P-C).", "LDA search for the perfect crystal's volume, in the DFT code (2 atoms): 3 s on 8 vCPUs (AMD EPYC).", "LDA single points on r²SCAN's structures, in the DFT code (68 atoms): 451 s on 16 vCPUs (AMD EPYC 9755)."]}